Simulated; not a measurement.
{"formula": "RbFeOsO6", "space_group": "P312", "property": "effective masses", "method": {"name": "r²SCAN+U without spin–orbit coupling or phonons, as the bare bands' conductivity masses, averaged over each edge's carriers at 300 K", "program": "The DFT code and BoltzTraP2 26.3.1"}, "notes": ["A carrier's mass is the harmonic mean over directions.", "The distance to the next band is the least at one k-point, among the states within 0.1 eV of the edge.", "The masses are averaged over magnetic domains.", "Spin–orbit coupling on its heavy atoms can change the masses markedly.", "The moments are held in their order, which a real crystal may have lost at 300 K. Another order, even of nearly the same energy, can halve or double a heavy mass.", "Values are capped at 50 mₑ. A heavier mass is only rough, and the interpolation's noise can make it far too light.", "These masses can depend strongly on the U, and with the same U two codes differed by a quarter in one of our tests. Real carriers in such a crystal may hop as small polarons, which are left out.", "The remaining notes are on the crystal's structure and ground state.", "In our tests on oxides, the gap in r²SCAN with a U missed measured ones by 0.5 eV on average, and was about as often too wide as too narrow.", "r²SCAN+U can choose the wrong magnetic order, or give one to a crystal that really has none."], "caution": "Some of these results are doubtful; see the notes after them.", "values": {"electron_mass_mₑ": 1.7, "electron_masses_by_direction_mₑ": {"in the ab plane": 1.3, "along c": 3.7}, "electron_density_of_states_mass_mₑ": 1.7, "effective_density_of_conduction_states_at_300_K_per_cm3": 5.4e+19, "distance_to_the_next_conduction_band_of_its_spin_eV": 0.27, "hole_mass_mₑ": 7.5, "hole_masses_by_direction_mₑ": {"in the ab plane": 5.1, "along c": "over 50"}, "hole_density_of_states_mass_mₑ": 12, "effective_density_of_valence_states_at_300_K_per_cm3": 1.1e+21, "distance_to_the_next_valence_band_of_its_spin_eV": 0.0}, "structure": {"cell": {"a": 5.229, "c": 6.152}, "sites": [["Rb", "1a", 0, 0, 0], ["Fe", "1d", "1/3", "2/3", 0.5], ["Os", "1f", "2/3", "1/3", 0.5], ["O", "6l", 0.412, 0.022, 0.6752]], "relaxed_in": "r²SCAN+U (U = 2.5 eV on Fe)", "starting_structure": "a calculated one from the Alexandria database"}, "ground_state": {"method": "r²SCAN+U", "program": "dft", "energy_above_hull_meV_per_atom": 115, "magnetic_order": "antiferromagnetic"}, "notes_on_the_results": {"notes": ["Holes: 5.13 mₑ in the ab plane and 94 along c, with a harmonic mean of 7.49. Their density-of-states mass, with all bands and valleys, is 12.1 mₑ. At the edge's own wavevector, the next band of its spin lies 0.17 eV lower. Among the states within 0.1 eV of the edge, that vertical distance falls to zero.", "The gap of these bands, 0.76 eV, is well under HSE06's, 1.68, but HSE06 can overstate the gaps of such compounds, so either may be the nearer.", "The magnetic cell is twice as large as the crystal's primitive cell. That folds the bands, so the next band can be the same one, brought from another wavevector."], "on_the_method": {"known_error": "We have no test on magnets or on bands as narrow as its holes', whose masses depend strongly on the functional and the U, and whose real carriers often hop as small polarons."}}, "run_times": {"this_property": ["r²SCAN+U single point with band energies, 7 runs (18 atoms, 162 k-points, spin-polarised): from 18 s (bands at 1 k-point) to 1.9 min (bands at 287 k-points) on 16 vCPUs (Intel Xeon), summing to 9.3 min.", "BoltzTraP2, band interpolation and Boltzmann transport (18 atoms, 8 bands, 602 irreducible k-points): 20 s on 4 vCPUs (AMD EPYC).", "Together these used 2.5 vCPU-hours."]}}